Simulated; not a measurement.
{"material": "Hf0.5Zr0.5O2 with Ca on 3.12% of the cation sites and compensating vacancies on 1.56% of the O sites, as a (001) film at +2% biaxial strain", "series": ["Hf0.5Zr0.5O2 with 1 X on cation sites and 1 anion vacancy, in a cell of 32 formula units, as a (001) film at +2% strain: the element X changes", "Hf0.5Zr0.5O2 with 1 Ca on cation sites and 1 anion vacancy, in a cell of 32 formula units, as a (001) film: the strain changes", "Fluorite oxides with 1 Ca on cation sites and 1 anion vacancy, in a cell of 32 formula units, as a (001) film at +2% strain: the host changes", "Hf0.5Zr0.5O2 with n Ca on cation sites and n anion vacancies, in a cell of 32 formula units, as a (001) film at +2% strain: the number n changes"], "method": "Plane-wave PAW DFT in our DFT code, with static nuclei, in a neutral periodic cell of 32 formula units, Zr16Hf15CaO63. Structures were searched with the learned potential PET-MAD, which also proposed the steps, and relaxed on r²SCAN+rVV10's forces at the k-point (¼, ¼, ¼). Values in r²SCAN, PBEsol and LDA are each relaxed again in that functional, on its own lattice, and HSE06's are single points on the r²SCAN+rVV10 structures. Energies, gaps and charges are taken on four k-points that include Γ, after a search for lower electronic states, which also tries spin in the main method, and in the others if the gap is narrow. A gap is between the last filled and the first empty level there, a defect's included. The smooth cutoff is centred at 570 eV, or 510 eV in HSE06. The film is a bulk cell with no surfaces, whose plane is held at this strain from the same composition's stress-free polar phase (positive is tensile). It can stretch and shear out of that plane. The polar phase's long axis is a, its polar and spacer layers alternate along b, and its polar axis is c. Space groups are those of the pure oxides. The starting state was tested for a plateau by relaxing its atoms further, towards 0.001 eV/Å, and then its cell if they moved, and any fall of over 0.5 meV per formula unit was kept. The reversed states and any minimum on a route weren't tested so. The cations are in one fixed quasi-random arrangement. Coordinations are Hoppe's effective ones, with their weighted bond lengths. The dopants' and vacancies' sites aren't searched again in the reversed state, so it can differ in energy. Uniform reversal is a climbing elastic band on which the rows of anions along c are held in step, as is the ions' net shift along a and b. The atoms are otherwise free. A barrier is its top over the starting state. That top wasn't tested for a second unstable direction, so a lower way may lie beside it. The polarisation is half the charge that a reversal moves along c, by Berry phases. Those phases, and the images' and the reversed state's energies, are at (¼, ¼, ¼). The steepest slope is the field along c at which the band's own path would run downhill throughout. Nothing is relaxed in a field, so it only estimates the intrinsic coercive field. Real films switch by nuclei and moving walls, at lower fields. The free path holds no atoms, and its barrier depends on the cell's size. It was searched with PET-MAD, on which its way between the saddles rests. The other methods have only the saddle that is highest in the main one.", "known_errors": ["The checks against measurements give mean differences, for r²SCAN+rVV10 unless another method is named. Our marks were set beforehand. A value's is in brackets, and changes between compositions or stresses have to be within 50% of their size, with 80% going the right way.", "The polarisation by the tetragonal route, against spontaneous ones inferred from Y-doped HfO2 films: 12% off on 3 values (mark 20%). This met our marks.", "That polarisation, against √3 times the remanent one of (111) HfO2 films with Ce, Y or Zr: 2.1 times as large on 5 values (mark 20%); the changes are 46% off; 2 of 2 go the right way. This missed our marks. A remanent value counts only the part of a film that is polar and switches.", "The steepest slope of a uniform reversal's energy against its polarisation, on the route where it's least, against the coercive fields along c of (111) HfO2 films with Ce, Y or Zr: 7.7 times as large on 5 values (mark 50%). This missed our marks. Films switch by nuclei and moving walls.", "Barriers have no measured values. Other dopants weren't checked, nor the effects of vacancies or strain.", "VASP's r²SCAN+rVV10 differs by 4% on 22 barriers (of 74 meV per formula unit on average).", "In undoped crystals, on 24 barriers (of 106 meV per formula unit on average), the differences from the RPA are 5% for r²SCAN+rVV10, 7% for r²SCAN, 5% for PBEsol, 9% for LDA and 12% for HSE06.", "The free path is searched twice, the second time harder, and the lower sound one is kept. ", "Our DFT code warns that the Berry phases' mesh is coarse, but 2×2×4 k-points changed 15 polarisations by 0.3% at most.", "Another quasi-random arrangement of the dopants changed 48 uniform barriers by 11% on average, and 37 meV per formula unit at most."], "doubts": ["Some of these results are doubtful; see the notes after them."], "starting_state": {"r²SCAN+rVV10": {"a_b_c_A": [5.358, 5.146, 5.025], "angles_deg": [89.9, 90.1, 90.0], "volume_per_cation_site_A3": 34.63, "by_element": {"Ca": {"coordination": 6.0, "bond_A": 2.321, "bader_charge_e": 1.59}, "Hf": {"coordination": 6.5, "bond_A": 2.139, "bader_charge_e": 2.73}, "Zr": {"coordination": 6.5, "bond_A": 2.154, "bader_charge_e": 2.69}, "O": {"coordination": 3.3, "bond_A": 2.149, "bader_charge_e": -1.36}}, "mean_anion_shifts_from_fluorite_A": {"tetragonal_along_a": 0.367, "polar_along_c": 0.253, "antipolar_along_c": 0.257}, "mean_stress_in_the_plane_GPa": 8.1}, "gap_eV": {"r²SCAN+rVV10": 3.91, "HSE06": 5.05}}, "uniform_reversal": {"by the tetragonal structure": {"motion": "The threefold oxygens go back through their fluorite sites, and the same layers end polar.", "barrier_meV_per_formula_unit": {"r²SCAN+rVV10": 48.5, "HSE06": 49.6}, "polarisation_uC_per_cm2": {"r²SCAN+rVV10": 41.9, "r²SCAN": 39.4, "PBEsol": 42.9, "LDA": 46.1}, "steepest_slope_as_a_field_there_and_back_MV_per_cm": {"r²SCAN+rVV10": [10.0, 8.2]}, "reversed_state's_energy_meV_per_formula_unit": {"r²SCAN+rVV10": 13.2, "r²SCAN": 12.4, "PBEsol": 11.9, "LDA": 12.6}, "no_field": "In r²SCAN, PBEsol and LDA the band takes another way, or is too irregular for one.", "r²SCAN+rVV10": {"tetragonal_minimum": "none, so the band may pass by other structures", "anions'_mean_travel_against_the_cations_A": 0.491, "effective_charge_of_an_anion_over_that_travel_e": -1.88, "images": {"charge_switched_uC_per_cm2": [0.0, 6.2, 12.7, 19.7, 27.1, 34.6, 40.1, 41.2, 49.0, 60.6, 70.1, 77.6, 83.9], "energy_meV_per_formula_unit": [0.0, 5.5, 18.4, 32.7, 42.8, 47.1, 48.2, 48.3, 46.1, 42.8, 31.2, 18.3, 13.2], "largest_force_left_eV_per_A": 0.06}}, "top": {"r²SCAN+rVV10": {"a_b_c_A": [5.358, 5.146, 5.027], "angles_deg": [90.5, 90.3, 90.0], "volume_per_cation_site_A3": 34.65, "by_element": {"Ca": {"coordination": 6.5, "bond_A": 2.339, "bader_charge_e": 1.59}, "Hf": {"coordination": 5.9, "bond_A": 2.124, "bader_charge_e": 2.73}, "Zr": {"coordination": 5.9, "bond_A": 2.137, "bader_charge_e": 2.69}, "O": {"coordination": 3.0, "bond_A": 2.134, "bader_charge_e": -1.36}}, "mean_anion_shifts_from_fluorite_A": {"tetragonal_along_a": 0.319, "polar_along_c": 0.011, "antipolar_along_c": 0.011}, "mean_stress_in_the_plane_GPa": 7.9}, "gap_eV": {"r²SCAN+rVV10": 4.26, "HSE06": 5.39}}}, "with the layers changing roles": {"motion": "The spacer layers turn polar as the polar ones turn into spacers. Halfway is the Pbcn structure, or the tetragonal one where the antipolar shift vanishes.", "barrier_meV_per_formula_unit": {"r²SCAN+rVV10": 16.7, "r²SCAN": 10.6, "PBEsol": 14.7, "LDA": 23.4, "HSE06": 8.8}, "HSE06_along_the_band": {"about": "The r²SCAN+rVV10 top is image 12, where the start is 0. HSE06 was run on each inner image whose r²SCAN+rVV10 energy over the start is positive and exceeds 80% of HSE06's at that top, and its highest counts as its top. Its own path wasn't relaxed.", "energy_by_image_meV_per_formula_unit": {"1": 3.6, "2": 5.6, "11": 0.4, "12": 8.2, "13": 8.8, "the band's end": 8.5}}, "polarisation_uC_per_cm2": {"r²SCAN+rVV10": 42.4, "r²SCAN": 39.6, "PBEsol": 43.1, "LDA": 46.6}, "steepest_slope_as_a_field_there_and_back_MV_per_cm": {"r²SCAN+rVV10": [23.9, 25.3], "r²SCAN": [25.0, 25.3], "PBEsol": [26.5, 26.7], "LDA": [36.0, 26.9]}, "reversed_state's_energy_meV_per_formula_unit": {"r²SCAN+rVV10": 9.2, "r²SCAN": 7.9, "PBEsol": 9.9, "LDA": 12.3}, "antipolar_shift_near_halfway_A": {"r²SCAN+rVV10": 0.28, "r²SCAN": 0.28, "PBEsol": 0.28, "LDA": 0.3}, "r²SCAN+rVV10": {"note": "A structure on the way lies below both polar states, so they're only metastable against it.", "anions'_mean_travel_against_the_cations_A": 0.496, "effective_charge_of_an_anion_over_that_travel_e": -1.88, "images": {"charge_switched_uC_per_cm2": [0.0, 5.9, 11.4, 18.9, 30.1, 37.8, 42.9, 44.3, 46.6, 51.5, 59.4, 69.2, 76.3, 80.4, 84.9], "energy_meV_per_formula_unit": [0.0, 7.9, 13.6, 2.5, -6.0, -24.4, -44.5, -55.3, -47.2, -22.4, 6.2, 13.5, 16.6, 13.6, 9.2], "largest_force_left_eV_per_A": 0.05}}, "top": {"r²SCAN+rVV10": {"a_b_c_A": [5.358, 5.146, 5.056], "angles_deg": [90.2, 87.5, 90.0], "volume_per_cation_site_A3": 34.82, "by_element": {"Ca": {"coordination": 5.9, "bond_A": 2.307, "bader_charge_e": 1.59}, "Hf": {"coordination": 6.4, "bond_A": 2.126, "bader_charge_e": 2.73}, "Zr": {"coordination": 6.2, "bond_A": 2.134, "bader_charge_e": 2.69}, "O": {"coordination": 3.2, "bond_A": 2.135, "bader_charge_e": -1.36}}, "mean_anion_shifts_from_fluorite_A": {"tetragonal_along_a": 0.388, "polar_along_c": -0.193, "antipolar_along_c": 0.263}, "mean_stress_in_the_plane_GPa": 5.3}, "gap_eV": {"r²SCAN+rVV10": 4.01, "HSE06": 5.16}}}, "across the cation planes": {"motion": "The threefold oxygens go on through a plane of cations, by the Pbcm structure. That moves charge the opposite way to the other two routes.", "barrier_meV_per_formula_unit": {"r²SCAN+rVV10": 153.5, "r²SCAN": 171.2, "PBEsol": 154.5, "LDA": 143.9, "HSE06": 189.4}, "polarisation_uC_per_cm2": {"r²SCAN+rVV10": 68.6, "r²SCAN": 70.6, "PBEsol": 68.1, "LDA": 66.7}, "steepest_slope_as_a_field_there_and_back_MV_per_cm": {"r²SCAN+rVV10": [16.1, 16.0], "r²SCAN": [17.2, 17.2], "PBEsol": [16.4, 16.4], "LDA": [16.2, 16.3]}, "reversed_state's_energy_meV_per_formula_unit": {"r²SCAN+rVV10": 0.8, "r²SCAN": 0.8, "PBEsol": 0.6, "LDA": 0.4}, "r²SCAN+rVV10": {"anions'_mean_travel_against_the_cations_A": 0.728, "effective_charge_of_an_anion_over_that_travel_e": -2.07, "images": {"charge_switched_uC_per_cm2": [0.0, 8.3, 18.8, 32.6, 49.7, 68.7, 87.8, 104.8, 118.5, 128.9, 137.2], "energy_meV_per_formula_unit": [0.0, 8.6, 37.8, 85.7, 132.9, 153.2, 132.7, 85.6, 38.5, 9.6, 0.8], "largest_force_left_eV_per_A": 0.06}}, "top": {"r²SCAN+rVV10": {"a_b_c_A": [5.358, 5.146, 4.861], "volume_per_cation_site_A3": 33.51, "by_element": {"Ca": {"coordination": 5.5, "bond_A": 2.307, "bader_charge_e": 1.58}, "Hf": {"coordination": 6.4, "bond_A": 2.144, "bader_charge_e": 2.72}, "Zr": {"coordination": 6.2, "bond_A": 2.149, "bader_charge_e": 2.67}, "O": {"coordination": 3.1, "bond_A": 2.139, "bader_charge_e": -1.35}}, "mean_anion_shifts_from_fluorite_A": {"tetragonal_along_a": 0.357, "polar_along_c": 0.598, "antipolar_along_c": 0.598}, "mean_stress_in_the_plane_GPa": 8.8}, "gap_eV": {"r²SCAN+rVV10": 3.47, "HSE06": 4.6}}}}, "easiest_uniform_route": {"r²SCAN+rVV10": "with the layers changing roles", "HSE06": "with the layers changing roles"}, "lowest_free_path_found": {"search": "PET-MAD relaxed 14 paths, towards 3 reversed states. The one that was kept, by its r²SCAN+rVV10 top, began as the route with the layers changing roles, taken as a moving front. It has 2 high summits in PET-MAD, of which r²SCAN+rVV10 refined 1.", "barrier_meV_per_formula_unit": {"r²SCAN+rVV10": 15.7, "r²SCAN": 10.1, "PBEsol": 14.0, "LDA": 22.1, "HSE06": 7.8}, "note": "Its rows of oxygen are in step at its top, as at a saddle of uniform reversal, though a single atom can lead the motion there.", "PET-MAD": {"deepest_well_on_the_way_under_both_polar_states_meV_per_formula_unit": 62}, "r²SCAN+rVV10": {"barrier_eV_per_cell": 0.5, "rows_of_oxygen_at_the_top": {"under a fifth of the way": 0, "on their way": 0, "over four fifths of the way": 16}}, "top": {"r²SCAN+rVV10": {"a_b_c_A": [5.358, 5.146, 5.054], "angles_deg": [90.2, 87.6, 90.0], "volume_per_cation_site_A3": 34.8, "by_element": {"Ca": {"coordination": 5.9, "bond_A": 2.307, "bader_charge_e": 1.59}, "Hf": {"coordination": 6.4, "bond_A": 2.126, "bader_charge_e": 2.73}, "Zr": {"coordination": 6.2, "bond_A": 2.135, "bader_charge_e": 2.69}, "O": {"coordination": 3.2, "bond_A": 2.136, "bader_charge_e": -1.36}}, "mean_anion_shifts_from_fluorite_A": {"tetragonal_along_a": 0.388, "polar_along_c": -0.196, "antipolar_along_c": 0.265}, "mean_stress_in_the_plane_GPa": 5.3}, "gap_eV": {"r²SCAN+rVV10": 4.02, "HSE06": 5.16}}}, "changes": {"from": "Hf0.5Zr0.5O2 with Ca on 3.12% of the cation sites and compensating vacancies on 1.56% of the O sites, as a (001) film at 0% biaxial strain", "the barrier to uniform reversal by the tetragonal structure, in meV per formula unit": {"r²SCAN+rVV10": -1.1, "HSE06": 2.1, "methods_agree_on_the_sign": "too close to tell among these, but there is no value in r²SCAN, PBEsol and LDA"}, "the barrier to uniform reversal with the layers changing roles, in meV per formula unit": "Not compared, as the two cases' bands pass by different structures halfway.", "the barrier to uniform reversal across the cation planes, in meV per formula unit": {"r²SCAN+rVV10": 1.2, "r²SCAN": 7.0, "PBEsol": -0.1, "LDA": -8.3, "HSE06": 8.0, "methods_agree_on_the_sign": "no"}, "the barrier on the lowest free path found, in meV per formula unit": {"r²SCAN+rVV10": -21.6, "r²SCAN": -26.7, "PBEsol": -19.4, "LDA": -14.2, "HSE06": -30.7, "methods_agree_on_the_sign": "yes", "note": "The two paths lead to different reversed states, by different routes, which the methods can rank differently. The two paths differ in kind, as only one has its rows in step at its top."}, "the polarisation that reverses by the tetragonal structure, in μC/cm²": {"r²SCAN+rVV10": -7.0, "r²SCAN": -7.8, "PBEsol": -6.7, "LDA": -5.2, "methods_agree_on_the_sign": "yes"}, "the polarisation that reverses across the cation planes, in μC/cm²": {"r²SCAN+rVV10": 2.6, "r²SCAN": 3.5, "PBEsol": 2.4, "LDA": 0.9, "methods_agree_on_the_sign": "yes"}}, "r²SCAN+rVV10_structure_at_the_top_with_the_layers_changing_roles": {"cell_A": [[10.716, 0.0, 0.0], [0.0, 10.292, 0.0], [0.442, -0.031, 10.103]], "fractional_positions": {"Ca": "0.0163 0.9929 0.0279", "Hf": "0.0146 0.9969 0.5380; 0.9810 0.2626 0.7836; 0.0235 0.4851 0.5234; 0.9836 0.7634 0.2834; 0.2733 0.2632 0.5263; 0.2625 0.7655 0.5349; 0.4829 0.2405 0.2681; 0.4818 0.2602 0.7821; 0.5104 0.4882 0.0385; 0.5197 0.4871 0.5290; 0.4791 0.7572 0.2823; 0.7350 0.0178 0.7658; 0.7614 0.2642 0.0394; 0.7716 0.2665 0.5311; 0.7612 0.7528 0.0397", "Zr": "0.9839 0.2420 0.2680; 0.0098 0.4913 0.0411; 0.0045 0.7267 0.7496; 0.2306 0.9910 0.2810; 0.2290 0.0078 0.7713; 0.2601 0.2570 0.0376; 0.2377 0.5118 0.2662; 0.2329 0.4888 0.7881; 0.2669 0.7652 0.0274; 0.5244 0.9891 0.0267; 0.5108 0.9932 0.5359; 0.4847 0.7384 0.7647; 0.7329 0.9962 0.2825; 0.7354 0.5089 0.2787; 0.7350 0.4996 0.7881; 0.7618 0.7664 0.5400", "O": "0.1724 0.1074 0.1237; 0.0631 0.0930 0.3629; 0.1812 0.0966 0.5919; 0.0667 0.0994 0.8341; 0.1090 0.3669 0.1649; 0.1699 0.3874 0.4151; 0.1131 0.3588 0.6569; 0.1340 0.3545 0.9114; 0.1750 0.5966 0.0987; 0.0651 0.6010 0.3563; 0.1593 0.6149 0.6301; 0.0676 0.5873 0.8663; 0.1206 0.8489 0.1635; 0.1357 0.8613 0.4119; 0.1134 0.8663 0.6541; 0.1555 0.8635 0.8993; 0.4261 0.1510 0.0995; 0.3165 0.1554 0.3545; 0.4248 0.1551 0.6160; 0.3176 0.1568 0.8620; 0.3607 0.3853 0.1604; 0.4187 0.3696 0.4121; 0.3628 0.3948 0.6568; 0.3880 0.3935 0.9088; 0.4171 0.6437 0.1236; 0.3135 0.6602 0.3652; 0.4192 0.6502 0.5992; 0.3198 0.6491 0.8554; 0.3640 0.8935 0.1555; 0.3868 0.8910 0.4092; 0.3612 0.8884 0.6593; 0.4222 0.8671 0.9106; 0.6701 0.1037 0.1191; 0.5637 0.0927 0.3602; 0.6748 0.1027 0.5968; 0.5677 0.0998 0.8519; 0.6082 0.3617 0.1620; 0.6654 0.3833 0.4169; 0.6133 0.3622 0.6605; 0.6364 0.3643 0.9100; 0.6707 0.5946 0.1071; 0.5639 0.6001 0.3597; 0.6666 0.6093 0.6243; 0.5730 0.6030 0.8730; 0.6079 0.8519 0.1548; 0.6380 0.8618 0.4104; 0.6126 0.8689 0.6649; 0.6955 0.8965 0.9205; 0.9148 0.1663 0.1072; 0.8136 0.1550 0.3606; 0.9197 0.1538 0.6173; 0.8174 0.1612 0.8648; 0.8570 0.3961 0.1628; 0.9138 0.3733 0.4127; 0.8630 0.3973 0.6599; 0.8836 0.3966 0.9121; 0.9212 0.6541 0.1164; 0.8142 0.6628 0.3640; 0.9217 0.6484 0.5960; 0.8293 0.6695 0.8602; 0.8550 0.8843 0.1579; 0.8887 0.8940 0.4181; 0.8692 0.8886 0.6805"}}, "notes_on_the_results": {"doubts": ["In r²SCAN the band by the tetragonal structure settled on another way than in r²SCAN+rVV10, so its top (44.2 meV per formula unit) isn't counted as this route's barrier.", "In PBEsol the band by the tetragonal structure settled on another way than in r²SCAN+rVV10, so its top (46.7 meV per formula unit) isn't counted as this route's barrier.", "In LDA the band by the tetragonal structure settled on another way than in r²SCAN+rVV10, so its top (48.2 meV per formula unit) isn't counted as this route's barrier.", "In r²SCAN+rVV10 the band with the layers changing roles passes through a structure 55 meV per formula unit below both polar states. The barrier that is given counts from the start, and the climb out of that structure is larger.", "In PET-MAD the free path passes through a structure 62 meV per formula unit below both polar states. The barrier that is given counts from the start, and the climb out of that structure is larger.", "On the free path HSE06 has only a point at the r²SCAN+rVV10 top, and is much lower there. Its own top may lie elsewhere on that path and be higher."]}, "run_times": ["tighter r²SCAN+rVV10 relaxations of the phases in our DFT code, 5 runs (95 atoms): 71 to 123 s each on 8 vCPUs (AMD EPYC, Intel Xeon).", "one route's r²SCAN+rVV10 relaxations and elastic bands in our DFT code, with starts and steps from PET-MAD, 3 runs (95 atoms): 734 to 1,377 s each on 8 vCPUs (AMD EPYC).", "a search for paths with PET-MAD, and its r²SCAN+rVV10 saddles in our DFT code, 2 runs (95 atoms): 1,353 to 1,872 s each on 16 vCPUs (Intel Xeon).", "r²SCAN+rVV10 single points in our DFT code, with a search for lower electronic states and Bader charges (95 atoms): 2,649 s on 8 vCPUs (Intel Xeon).", "the phases, bands and saddle relaxed again in r²SCAN, in our DFT code, with steps from PET-MAD (95 atoms): 5,698 s on 8 vCPUs (Intel Xeon).", "tighter r²SCAN relaxations of the phases in our DFT code (95 atoms): 153 s on 8 vCPUs (AMD EPYC).", "r²SCAN single points in our DFT code, with a search for lower electronic states (95 atoms): 1,250 s on 8 vCPUs (Intel Xeon).", "the phases, bands and saddle relaxed again in PBEsol, in our DFT code, with steps from PET-MAD (95 atoms): 3,197 s on 8 vCPUs (Intel Xeon).", "tighter PBEsol relaxations of the phases in our DFT code (95 atoms): 198 s on 8 vCPUs (Intel Xeon).", "PBEsol single points in our DFT code, with a search for lower electronic states (95 atoms): 154 s on 8 vCPUs (AMD EPYC).", "the phases, bands and saddle relaxed again in LDA, in our DFT code, with steps from PET-MAD (95 atoms): 3,330 s on 8 vCPUs (Intel Xeon).", "tighter LDA relaxations of the phases in our DFT code (95 atoms): 493 s on 8 vCPUs (Intel Xeon).", "LDA single points in our DFT code, with a search for lower electronic states (95 atoms): 249 s on 8 vCPUs (Intel Xeon).", "HSE06 single points in our DFT code, with a search for lower electronic states (95 atoms): 3,320 s on 16 vCPUs (Intel Xeon).", "r²SCAN+rVV10 single points in our DFT code, with a search for lower electronic states and Berry phases (95 atoms): 6,851 s on 8 vCPUs (Intel Xeon).", "r²SCAN single points in our DFT code, with a search for lower electronic states and Berry phases (95 atoms): 9,833 s on 8 vCPUs (Intel Xeon).", "PBEsol single points in our DFT code, with a search for lower electronic states and Berry phases (95 atoms): 2,646 s on 8 vCPUs (Intel Xeon).", "LDA single points in our DFT code, with a search for lower electronic states and Berry phases (95 atoms): 631 s on 8 vCPUs (AMD EPYC).", "HSE06 single points in our DFT code, with a search for lower electronic states, 2 runs (95 atoms): 16 to 57 s each on one H100."]}